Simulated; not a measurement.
{"formula": "AgCu(SO4)2", "space_group": "C2/m", "property": "magnetic moments under pressure", "method": {"name": "r²SCAN, from cells of slightly less and more volume with the shape and atoms relaxed, at 0 K", "program": "dft", "known_error": "In our tests of r²SCAN on three strongly magnetic metals, the net moment's fall with pressure was within 12% of the measured one in two of them, but three times too small in YFe₂, and in 29 crystals whose d ln m/d ln V was 1 or more, another meta-GGA found no magnetic order in half, and typically differed by a factor of two in the rest."}, "notes": ["The remaining notes are on the crystal's structure and ground state.", "r²SCAN binds monovalent Cu in oxides too weakly against divalent Cu and the metal, by about 0.1 eV for each Cu atom in our test against measurement. So it makes Cu₂O unstable against CuO and Cu, though the real one is stable.", "Without a U, r²SCAN can turn an insulating oxide or halide with moments into a metal.", "r²SCAN can give a metal moments that are too large, or that the real one lacks, and can choose the wrong order."], "caution": "Some of these results are doubtful; see the notes after them.", "values": {"log_moment_slope_with_log_volume": 0.13, "hydrostatic_bulk_modulus_GPa": 54.2}, "structure": {"cell": {"a": 7.898, "b": 5.243, "c": 6.982, "beta": 89.49}, "sites": [["Ag", "2a", 0, 0, 0], ["Cu", "2c", 0, 0, 0.5], ["S", "4i", 0.3543, 0, 0.2763], ["O", "4i", 0.2399, 0, 0.4437], ["O", "4i", 0.27, 0, 0.0908], ["O", "8j", 0.0354, 0.2682, 0.7136]], "relaxed_in": "r²SCAN", "starting_structure": "a calculated one, made by putting other elements into a structure from the Materials Project or the Crystallography Open Database and relaxing it with the learned potential PET-OMat"}, "ground_state": {"method": "r²SCAN", "program": "dft", "energy_above_hull_meV_per_atom": 11, "magnetic_order": "antiferromagnetic", "kind_of_order_is_decided_in_this_method": false}, "notes_on_the_results": {"notes": ["With 2% less and more volume (steps of 0.02 in ln V), and the shape and atoms relaxed, in the same magnetic order, the pressure changes by +1.14 and −1.03 GPa, which is a bulk modulus of 54.2 GPa. Each 1% of volume changes a by 0.44%, b by 0.08% and c by 0.47%, and the angles too.", "The integral of the spin density's size, which is 0.15 μB per atom, changes by −0.31% when squeezed and by +0.21% when stretched, so d ln m/d ln V is 0.13.", "Its elastic constants didn't settle whether the structure is mechanically stable, and these results are for it with its symmetry kept.", "The remaining notes are on the crystal's structure and ground state.", "The magnetic order is undecided, since the lowest states are too close to rank with confidence.", "A non-collinear magnetic order, of which none was calculated, is likely to be lower."]}, "run_times": {"this_property": ["r²SCAN relaxation in a fixed cell, 7 runs (24 atoms, 320 k-points, spin-polarised): from 49 s (2 steps) to 94 s (6 steps) on 16 vCPUs (AMD EPYC), summing to 8.5 min."]}}